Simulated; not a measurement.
{"formula": "AgCuIn2Te2Se2", "space_group": "C2", "property": "Bader charges", "method": {"name": "r²SCAN+rVV10, with Bader's analysis of the density", "program": "our DFT code", "known_error": "In our tests on over 100 crystals, our DFT code's and VASP's mean charges of an element differed by 0.01 e in the median, and by about 0.3 e at most, in perchlorates, where our DFT code's match a calculation with all the electrons."}, "notes": ["A Bader charge is not an oxidation state: in a salt it's usually smaller, and in an alloy it also counts how the atoms share the space.", "Our own script averages the atoms' charges, and gives any maximum of the density on a bond between two like atoms of a non-metal or metalloid to those atoms.", "The values leave out spin–orbit coupling.", "The remaining notes are on the crystal's structure and ground state.", "The ground state's two gaps alone don't show whether spin–orbit coupling has inverted the bands.", "r²SCAN+rVV10 puts Cu's and Ag's filled d levels too high, so such a compound's gap is typically 0.6 to 1.1 eV too narrow, and can close.", "With spin–orbit coupling a gap in r²SCAN+rVV10 is usually too narrow, unless the bands are inverted, so it needn't be nearer the real one than the gap without."], "structure": {"cell": {"a": 8.601, "b": 12.199, "c": 6.129, "beta": 134.61}, "sites": [["Ag", "2a", 0, 0, 0], ["Cu", "2b", 0, 0.2777, 0.5], ["In", "2a", 0, 0.5087, 0], ["In", "2b", 0, 0.7693, 0.5], ["Te", "4c", 0.2241, 0.147, 0.9607], ["Se", "4c", 0.2337, 0.3841, 0.4907]], "relaxed_in": "r²SCAN+rVV10", "starting_structure": "a calculated one from the Materials Project"}, "values": {"mean_charges_e": {"Ag": 0.22, "Cu": 0.33, "In": 0.96, "Te": -0.49, "Se": -0.75}, "mean_basin_volumes_Å3": {"Ag": 24.2, "Cu": 16.4, "In": 23.0, "Te": 39.0, "Se": 32.1}}, "ground_state": {"method": "r²SCAN+rVV10", "program": "our DFT code", "energy_above_hull_meV_per_atom": 26, "magnetic_order": "none"}, "run_times": {"this_property": ["Our DFT code, r²SCAN+rVV10 single point with Bader charges (8 atoms, 189 k-points): 31 s on 4 vCPUs (AMD EPYC)."]}}